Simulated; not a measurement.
{"formula": "Na2BaThF8", "space_group": "C2", "property": "band gap", "method": {"name": "HSE06, without phonons or spin–orbit coupling, but for the values that name the coupling", "program": "dft"}, "notes": ["The change that spin–orbit coupling makes to the gap is from HSE06 made self-consistent with it.", "Coordinates of k are in the reciprocal axes of the conventional cell."], "caution": "The crystal's structure or ground state is in some doubt; see the notes after the results.", "values": {"band_gap_eV": 8.91, "gap_type": "indirect", "valence_top_at": "zone-boundary point k = (1, 0, −0.5)", "conduction_bottom_at": "Γ", "least_direct_gap_eV": 9.01, "least_direct_gap_at": "Γ", "band_gap_with_spin_orbit_eV": 8.75, "least_direct_gap_with_spin_orbit_eV": 8.83}, "structure": {"cell": {"a": 7.632, "b": 11.867, "c": 5.652, "beta": 130.31}, "sites": [["Na", "2a", 0, 0, 0], ["Na", "2b", 0, 0.1818, 0.5], ["Ba", "2a", 0, 0.4608, 0], ["Th", "2b", 0, 0.721, 0.5], ["F", "4c", 0.1272, 0.8686, 0.8481], ["F", "4c", 0.18, 0.2958, 0.4041], ["F", "4c", 0.2246, 0.576, 0.5157], ["F", "4c", 0.2315, 0.6306, -0.0135]], "relaxed_in": "r²SCAN", "starting_structure": "a calculated one from the Alexandria database"}, "ground_state": {"method": "r²SCAN", "program": "dft", "energy_above_hull_meV_per_atom": 13, "band_gap_eV": 7.59, "band_gap_with_spin_orbit_eV": 7.47, "magnetic_order": "none"}, "notes_on_the_results": {"notes": ["The remaining notes are on the crystal's structure and ground state.", "The crystal's relaxation moved far from the starting structure."], "on_the_method": {"known_error": "In our tests on 19 halides to which it gave over 6 eV, HSE06 was 2 eV narrower than the measured gap on average."}}, "run_times": {"this_property": ["HSE06 single point with band energies, 2 runs (12 atoms): 8 s (3×3×3 k-mesh, bands at 2 k-points) and 17 s (36 k-points, bands at 5 k-points) on 16 vCPUs (AMD EPYC).", "HSE06+SOC single point with band energies (12 atoms, 3×3×3 k-mesh, bands at 2 k-points): 74 s on 16 vCPUs (AMD EPYC).", "Together these used 26 vCPU-minutes."]}}